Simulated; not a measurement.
{"formula": "K3NO4", "space_group": "Pnma", "property": "Seebeck coefficient against doping and temperature", "of": {"carriers": "electrons"}, "method": {"name": "Boltzmann equation at a constant relaxation time, on HSE06's bands with spin–orbit coupling, as our own script fitted them to its levels and r²SCAN's", "program": "The DFT code and BoltzTraP2 26.3.1", "known_error": "In our only tests with gaps over 1 eV in r²SCAN, on three oxides and TiCoSb, whose gaps reach 2.2 eV, it fell short of all 14 measured coefficients, typically by a third. Our checks add no k-points between the lines that a note describes, so a value can occasionally be off by several times what they show, above all where many bands cross near an edge, as in a supercell."}, "notes": ["Each mass is that of one parabolic band with as many electrons and the same conductivity or Seebeck coefficient.", "The values without an axis are for grains of all orientations side by side.", "While one sign of carrier conducts, the coefficient depends on how the relaxation time changes with energy, and not on its length. The second set of values has scattering in proportion to the density of states, which in doped crystals missed measurements by more, nearly always falling short, and sometimes had the wrong sign.", "The highest power factor is sought among the dopings of 10¹⁷ to 10²¹ per cm³ that give the coefficient the carriers' own sign, and leave the Fermi level within 0.5 eV of the gap.", "Doping only moves the Fermi level in the static crystal's bands, which is crude at 10²¹ per cm³. Phonon drag and polarons are left out, and whether the crystal can be so doped or so heated isn't calculated.", "The remaining notes are on the crystal's structure and ground state.", "The gap in r²SCAN is typically 20 to 30% too narrow, by our tests."], "caution": "Some of these results are doubtful; see the notes after them.", "values": {"net_doping_per_cm3": [1e+18, 1e+19, 1e+20, 1e+21], "seebeck_coefficient_microvolt_per_K": {"300 K": [-420, -228, -76, null], "600 K": [-510, -314, -136, null], "900 K": [-564, -366, -180, null]}, "seebeck_coefficient_with_scattering_by_density_of_states_microvolt_per_K": {"300 K": [-375, -186, -49, null], "600 K": [-461, -266, -95, null], "900 K": [-511, -315, -132, null]}, "seebeck_coefficient_by_axis_microvolt_per_K": {"a": {"300 K": [-419, -227, -75, null], "600 K": [-509, -312, -135, null], "900 K": [-561, -364, -178, null]}, "b": {"300 K": [-420, -228, -77, null], "600 K": [-510, -314, -137, null], "900 K": [-566, -369, -183, null]}, "c": {"300 K": [-420, -228, -76, null], "600 K": [-510, -314, -136, null], "900 K": [-564, -367, -180, null]}}, "conductivity_over_relaxation_time_1e18_per_ohm_m_s": {"300 K": [0.049, 0.49, 4.7, null], "600 K": [0.047, 0.47, 4.5, null], "900 K": [0.045, 0.45, 4.4, null]}, "conductivity_over_relaxation_time_by_axis_1e18_per_ohm_m_s": {"a": {"300 K": [0.046, 0.46, 4.4, null], "600 K": [0.044, 0.44, 4.2, null], "900 K": [0.042, 0.42, 4.0, null]}, "b": {"300 K": [0.049, 0.49, 4.7, null], "600 K": [0.047, 0.47, 4.5, null], "900 K": [0.045, 0.45, 4.4, null]}, "c": {"300 K": [0.052, 0.52, 5.0, null], "600 K": [0.05, 0.5, 4.8, null], "900 K": [0.048, 0.48, 4.6, null]}}, "fermi_level_above_the_conduction_band_bottom_eV": {"300 K": [-0.06, 0.01, 0.13, null], "600 K": [-0.18, -0.05, 0.11, null], "900 K": [-0.32, -0.13, 0.08, null]}, "conductivity_mass_in_electron_masses": {"300 K": [0.58, 0.58, 0.6, null], "600 K": [0.6, 0.6, 0.62, null], "900 K": [0.62, 0.63, 0.65, null]}, "seebeck_mass_in_electron_masses": {"300 K": [0.56, 0.56, 0.57, null], "600 K": [0.57, 0.57, 0.57, null], "900 K": [0.57, 0.57, 0.58, null]}, "highest_power_factor_over_relaxation_time_1e10_W_per_m_K2_s": {"300 K": 3.1, "600 K": 8.4, "900 K": 15}, "doping_at_that_power_factor_per_cm3": {"300 K": 4e+19, "600 K": 1e+20, "900 K": 2e+20}, "seebeck_coefficient_at_that_power_factor_microvolt_per_K": {"300 K": -132, "600 K": -138, "900 K": -138}, "gap_of_these_bands_eV": 5.63}, "structure": {"cell": {"a": 10.86, "b": 7.934, "c": 5.679}, "sites": [["K", "4c", 0.0685, 0.25, 0.1252], ["K", "8d", 0.1435, 0.0081, 0.6761], ["N", "4c", 0.384, 0.25, 0.7874], ["O", "4c", 0.2728, 0.25, 0.9074], ["O", "4c", 0.4797, 0.25, 0.9505], ["O", "8d", 0.1077, 0.6062, 0.1497]], "relaxed_in": "r²SCAN", "starting_structure": "a measured one from the Crystallography Open Database"}, "ground_state": {"method": "r²SCAN", "program": "dft", "energy_above_hull_meV_per_atom": 0, "magnetic_order": "none"}, "notes_on_the_results": {"notes": ["The bands are r²SCAN's, corrected by a fit to HSE06's own levels at 36 k-points. Near the edges the fit misses a point that is left out of it by about 1 meV, on average.", "The bands have a gap of 5.63 eV, against a gap of 4.47 eV in r²SCAN with spin–orbit coupling.", "Within 0.3 eV of their bottom, the conduction bands have minima at Γ (one valley).", "The sums count the calculated bands' states within 1.2 eV of the band edges, with BoltzTraP2's limit on the Fermi function's argument (fd._FD_XMAX) set to 60. For the second set, our script finds the mean squared velocity at each energy in bins of 0.005 meV, on up to eight randomly shifted k-meshes.", "BoltzTraP2 interpolated the bands from 206 k-points that symmetry leaves distinct, and misses further points near the edges by about 1 meV. The crystal's lattice planes lie up to 10.9 Å apart, so each k-point near a band edge was put on a line of 12 across the zone, at right angles to those planes. As a check, the sums were repeated with lines of half as many, and with a Fourier series that is smoother from one line to the next, each time with other random shifts. That changes the given tables of Seebeck coefficients and conductivities by 5% or less, with a coefficient's size taken as at least 86 μV/K and at most 500.", "A null Seebeck coefficient at one doping is where the Fermi level would lie over 0.5 eV beyond the gap, which wasn't calculated."]}, "run_times": {"this_property": ["r²SCAN+SOC single point with band energies, 4 runs (32 atoms, 24 k-points): from 26 s (bands at 6 k-points) to 77 s (bands at 53 k-points) on 16 vCPUs (Intel Xeon), summing to 3.3 min.", "Gaussian-process model of a hybrid's correction to the bands, 3 runs: 1 to 2 s each on 4 vCPUs (AMD EPYC), summing to 4 s.", "HSE06+SOC single point with band energies, 5 runs (32 atoms, 12 k-points, bands at 6 k-points, light settings): 2.2 to 2.7 min each on 32 vCPUs (Intel Xeon), summing to 12 min.", "r²SCAN+SOC single point with band energies, 2 runs (32 atoms, 24 k-points, bands at 71 k-points): 64 to 85 s each on 16 vCPUs (Intel Xeon).", "BoltzTraP2, band interpolation and Boltzmann transport, 3 runs (32 atoms, 16 bands): from 34 s (134 irreducible k-points) to 41 s (206 irreducible k-points) on 4 vCPUs (Intel Xeon), summing to 1.9 min.", "BoltzTraP2, band interpolation and search for valleys (32 atoms, 16 bands, 70 irreducible k-points): 3 s on 4 vCPUs (Intel Xeon).", "Together these used 8.3 vCPU-hours."]}}